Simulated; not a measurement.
{"formula": "ZrPdGa5", "space_group": "P4/mmm", "property": "plasma frequency and Fermi velocity", "method": {"name": "r²SCAN", "program": "The DFT code and BoltzTraP2 26.3.1", "known_error": "In our tests on 28 metals, its plasma frequencies missed the measured ones by 13% in the median and were mostly too high, most of all in the magnets Fe and FeSn, at 1.7 and 2.6 times the measured."}, "notes": ["BoltzTraP2 interpolated the bands from 2662 irreducible k-points. The sums over the Fermi surface are at 300 K, without spin–orbit coupling. The plasma frequency is Drude's, unscreened. All electrons are taken to have one mean free path λ, which isn't calculated. Correlations that make electrons heavier are left out."], "values": {"plasma_frequency_eV": 5.51, "rms_fermi_velocity_1e5_m_per_s": 7.65, "resistivity_times_mean_free_path_1e-16_ohm_m2": 13.4, "lowest_plasma_frequency_eV": 4.04, "highest_plasma_frequency_eV": 6.12, "resistivity_times_mean_free_path_along_best_axis_1e-16_ohm_m2": 11.2, "resistivity_times_mean_free_path_along_worst_axis_1e-16_ohm_m2": 22.5}, "structure": {"cell": {"a": 4.286, "c": 6.585}, "sites": [["Zr", "1a", 0, 0, 0], ["Pd", "1b", 0, 0, 0.5], ["Ga", "1c", 0.5, 0.5, 0], ["Ga", "4i", 0, 0.5, 0.289]], "relaxed_in": "r²SCAN", "starting_structure": "a calculated one from the Alexandria database"}, "ground_state": {"method": "r²SCAN", "program": "dft", "energy_above_hull_meV_per_atom": 47, "magnetic_order": "none"}, "notes_on_the_results": {"notes": ["The plasma frequency is 6.12 eV in the ab plane and 4.04 along c, with a root mean square of 5.51. On their own k-mesh, these sums have 0.34 states per eV and atom at the Fermi level.", "The resistivity times λ is 11.2 × 10⁻¹⁶ Ω m² in the ab plane and 22.5 along c, with a harmonic mean of 13.4."]}, "run_times": {"this_property": ["r²SCAN single point with band energies, 2 runs (7 atoms, 384 k-points): 12 s (bands at 75 k-points) and 14 s (bands at 168 k-points) on 4 vCPUs (AMD EPYC).", "r²SCAN single point with band energies, 8 runs (7 atoms, 384 k-points): from 7 s (bands at 320 k-points) to 19 s (bands at 1,331 k-points) on 16 vCPUs (AMD EPYC), summing to 90 s.", "BoltzTraP2, band interpolation and Boltzmann transport, 5 runs (7 atoms, 4 bands): from 9 s (75 irreducible k-points) to 52 s (2,662 irreducible k-points) on 4 vCPUs (Intel Xeon), summing to 1.7 min.", "Together these used 32 vCPU-minutes."]}}